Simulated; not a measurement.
{"formula": "WSe2", "space_group": "P6_3/mmc", "property": "point defect", "of": {"defect": "interstitial Li"}, "method": {"name": "DD-RSH-CAM supercell at one k-point, with the atoms relaxed from where r²SCAN+rVV10 left them after a search in PBEsol, and corrected for its size, with r²SCAN+rVV10's changes of energy in a larger supercell of 114 atoms", "program": "VASP 6.6.1, with our DFT code for the band gap and the permittivities, and pydefect 0.10.1 for the correction", "known_error": "This sort of defect wasn't checked systematically, but donors' levels deeper than 0.1 eV were 0.4 eV from measured ones on average, and anion vacancies' 0.2 eV; those tests had no larger supercell and no relaxation in the hybrid. This method failed a later check on impurities of many sorts, though it would have passed without the cases in Ge. It missed 6 of 24 measured levels, and we allowed at most a fifth. With each missed one put at a band edge, it was off by 19% of the gap on average, and a guess of mid-gap by 28%. That leaves out 82 more, which it hadn't settled or hadn't been run for. Of the 17 in hosts other than Ge it missed 3, and was off by 14%, against that guess's 25%."}, "notes": ["Charges from +1 to −1 were calculated, in a supercell of 54 atoms whose images lie 9.9 Å apart. There, at one mean-value k-point, away from Γ, VASP relaxed eight defect structures with PBEsol, and then, with r²SCAN+rVV10, the best at each charge that the defect held. A relaxation stops, often at its first step in the second functional, once it is predicted to gain under 4 meV more in the first or 8 meV in the second, and that gain is counted. One that runs out of steps may have up to 50 meV left. The size correction (after Kumagai and Oba) uses a static permittivity of 6.4 to 14.6 by axis.", "Only its likeliest places were calculated, so a lower one may have been missed. Only the nearest neighbours are listed, so longer bonds may be left out.", "A shallow level's depth isn't the hybrid's own, since the model takes its mass and permittivity from the study in r²SCAN.", "The remaining notes are on the crystal's structure and ground state.", "The gap in r²SCAN+rVV10 is typically 20 to 30% too narrow, by our tests."], "structure": {"cell": {"a": 3.3, "c": 13.149}, "sites": [["W", "2c", "1/3", "2/3", 0.25], ["Se", "4f", "1/3", "2/3", 0.6233]], "relaxed_in": "r²SCAN+rVV10", "starting_structure": "a measured one from the Crystallography Open Database"}, "values": {"host_band_gap_eV": 1.52, "stable_charges": [1, 0], "transition_levels": [{"charges": "+1/0", "above_valence_band_eV": 1.46, "below_conduction_band_eV": 0.06, "kind": "shallow donor"}]}, "ground_state": {"method": "r²SCAN+rVV10", "program": "our DFT code", "energy_above_hull_meV_per_atom": 0, "magnetic_order": "none"}, "notes_on_the_results": {"notes": ["VASP then relaxed the perfect cell and two of the defect's structures in DD-RSH-CAM, on the same lattice but without dispersion forces. The perfect cell's atoms moved by up to 0.02 Å, which gained 0.21 eV, and the defect's structures were given the same moves beforehand. The valence-band top is the perfect cell's highest level, moved by r²SCAN's step from its k-point to the true top. The gap of 1.52 eV is DD-RSH-CAM's by our DFT code on r²SCAN's structure, plus the 0.02 eV by which relaxing widened it at the cell's k-point. These values leave out spin–orbit coupling, which narrows the ground state's gap by 0.08 eV. DD-RSH-CAM's share of exact exchange falls from 100% at short range to 8% at long range, which is the inverse of the crystal's electronic permittivity, and is half way between at 0.4 Å. Where a band edge is made of d levels whose shell isn't full, DD-RSH-CAM's gap can be far too wide: by 1 to 3 eV in the monoxides from MnO to NiO (Liu et al., 2020, J. Phys.: Condens. Matter 32, 015502). In our tests it is 0.7 eV too wide in TiO₂, whose shell is empty, and in LiCoO₂, whose cobalt has no moment, it is 6.5 eV where HSE06 gives 4.2.", "With r²SCAN+rVV10, VASP also relaxed the states that are stable or nearly so in a larger supercell, of 114 atoms whose images lie 14.4 Å apart, and corrected them likewise. That changed their energies by +0.05 eV at +1. DD-RSH-CAM wasn't run in that cell, and its energies at those charges are given the same changes.", "As the Fermi level rises through the gap, the defect's charge goes from +1 to 0. (+1/0) is shallow: no deeper state of its electron was found, and a hydrogen-like model with a calculated band mass of 0.5 free-electron masses binds it by roughly 0.056 eV. No negative state was found to be stable in the gap.", "Counting from the valence-band top, the study from r²SCAN+rVV10's energies, in HSE06's gap of 1.5 eV, has (+1/0) shallow, about 0.056 eV from the conduction-band bottom by a hydrogen-like model.", "At a charge of +1, it has 6 Se at 2.56 to 2.60 Å.", "The defect's own relaxation in DD-RSH-CAM gained 0.00 eV at +1 and 0.01 eV at 0.", "The functionals r²SCAN+rVV10, HSE06 and DD-RSH-CAM agree that this defect can turn positive (a donor level), and that it is stable at a charge of +1 and 0. A level counts here however deep it is, and needn't dope the crystal. The one level that can be compared is (+1/0): r²SCAN+rVV10, HSE06 and DD-RSH-CAM make it shallow by the same hydrogen-like model, and differ by 1% of the gap. These results aren't independent: each hybrid starts from r²SCAN+rVV10's structures and spins and tries no other charge, and r²SCAN+rVV10 takes HSE06's band edges.", "Across a series of dopants between the atoms in this crystal, r²SCAN+rVV10, HSE06 and DD-RSH-CAM mostly agree on the trend of the levels that all three give as values. Among 8 dopants, 18 pairs of those levels have the same charges and lie at least 5% of the gap apart in some functional, and all three put 17 of these pairs in the same order. That leaves out any level that one of them doesn't settle, on which they may agree less. On whether a dopant can turn positive, negative, both or neither anywhere in the gap, they agree for 10 of the 11 whose stable charges all three give."]}, "run_times": {"this_property": ["Our DFT code, r²SCAN DFPT permittivity and Born charges with their ground state (6 atoms, 128 k-points, further k-points of its own for the field's response): 41 s on 4 vCPUs (Intel Xeon).", "Our DFT code, RPA@r²SCAN dielectric matrix at one q-point with its ground state (6 atoms, 9 k-points, 1,113 empty bands, 150 eV screening cutoff): 21 s on 16 vCPUs (Intel Xeon).", "Our DFT code, DD-RSH-CAM single point (6 atoms, 128 k-points): 33 s on 16 vCPUs (Intel Xeon).", "Our DFT code, DD-RSH-CAM's screened stand-in single point with band energies (6 atoms, 128 k-points, bands at 3 k-points): 23 s on 16 vCPUs (AMD EPYC).", "Our DFT code, r²SCAN single point, 2 runs (6 atoms): 4 s (363 k-points) and 6 s (98 k-points) on 4 vCPUs.", "Our DFT code, r²SCAN single point with band energies, 3 runs (6 atoms): from 4 s (98 k-points, bands at 27 k-points) to 15 s (243 k-points, bands at 4 k-points) on 4 vCPUs, summing to 28 s.", "Our DFT code, HSE06 single point with band energies (6 atoms, 128 k-points, bands at 3 k-points): 21 s on 16 vCPUs (AMD EPYC).", "Our DFT code, r²SCAN DFPT Γ-point phonons, permittivity and Born charges with their ground state (6 atoms, 128 k-points, further k-points of its own for the field's response): 44 s on 4 vCPUs (AMD EPYC 9R45).", "pydefect, finite-size charge corrections, 10 runs: 2 s each on 4 vCPUs, summing to 20 s.", "Its runs, timed or not, include those on the perfect crystal, and the semilocal search for the defect's structures."]}}